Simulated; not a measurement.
{"formula": "Ta2Nb4Ga3C3", "space_group": "C2/c", "property": "plasma frequency and Fermi velocity", "method": {"name": "r²SCAN", "program": "The DFT code and BoltzTraP2 26.3.1", "known_error": "In our tests on 28 metals, its plasma frequencies missed the measured ones by 13% in the median and were mostly too high, most of all in the magnets Fe and FeSn, at 1.7 and 2.6 times the measured."}, "notes": ["BoltzTraP2 interpolated the bands from 3589 irreducible k-points. The sums over the Fermi surface are at 300 K, without spin–orbit coupling. The plasma frequency is Drude's, unscreened. All electrons are taken to have one mean free path λ, which isn't calculated. Correlations that make electrons heavier are left out."], "values": {"plasma_frequency_eV": 4.32, "rms_fermi_velocity_1e5_m_per_s": 5.0, "resistivity_times_mean_free_path_1e-16_ohm_m2": 14.4, "lowest_plasma_frequency_eV": 2.52, "highest_plasma_frequency_eV": 4.99, "resistivity_times_mean_free_path_along_best_axis_1e-16_ohm_m2": 11.2, "resistivity_times_mean_free_path_along_worst_axis_1e-16_ohm_m2": 32.5}, "structure": {"cell": {"a": 9.385, "b": 5.419, "c": 13.909, "beta": 102.99}, "sites": [["Ta", "8f", 0.0544, 0.0841, 0.9109], ["Nb", "8f", 0.1136, 0.4181, 0.0909], ["Nb", "8f", 0.219, 0.4159, 0.4091], ["Ga", "4e", 0, 0.5889, 0.25], ["Ga", "8f", 0.1638, 0.0806, 0.2497], ["C", "4c", 0.25, 0.25, 0], ["C", "8f", 0.0825, 0.2476, 0.5]], "relaxed_in": "r²SCAN", "starting_structure": "a calculated one from the Open Quantum Materials Database"}, "ground_state": {"method": "r²SCAN", "program": "dft", "energy_above_hull_meV_per_atom": 4, "magnetic_order": "none"}, "notes_on_the_results": {"notes": ["The plasma frequency is 4.99 eV along a, 4.98 along b and 2.52 normal to the ab plane, with a root mean square of 4.32. On their own k-mesh, these sums have 0.41 states per eV and atom at the Fermi level.", "The resistivity times λ is 11.2 × 10⁻¹⁶ Ω m² along a, 11.2 along b and 32.5 normal to the ab plane, with a harmonic mean of 14.4."]}, "run_times": {"this_property": ["r²SCAN single point with band energies, 13 runs (24 atoms, 144 k-points): from 30 s (bands at 70 k-points) to 3.0 min (bands at 468 k-points) on 16 vCPUs, summing to 26 min.", "BoltzTraP2, band interpolation and Boltzmann transport, 4 runs (24 atoms, 9 bands): from 4 s (70 irreducible k-points) to 11 s (1,214 irreducible k-points) on 4 vCPUs (AMD EPYC), summing to 24 s.", "BoltzTraP2, band interpolation and Boltzmann transport (24 atoms, 9 bands, 3,589 irreducible k-points): 31 s on 32 vCPUs (AMD EPYC).", "Together these used 7.1 vCPU-hours."]}}